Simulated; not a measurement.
{"formula": "Ag3SeI", "space_group": "P2_1", "property": "relaxed structure and formation energy", "method": {"name": "r²SCAN+rVV10", "program": "dft"}, "notes": ["The values with spin–orbit coupling rest on a further run, with no atom moved. All the others leave it out.", "The hull is built from a list of measured and predicted phases of these elements, in the same method. Most of those were relaxed by a learned potential and then loosely by DFT, which in a few left the potential's cell as it was.", "In our tests the cohesive energies of 22 transition metals missed by 0.4 eV per atom on average, and a compound carries its elements' errors in proportion.", "A label such as Ag1 counts that element's sites, in the structure's order.", "The formation energy is relative to fcc Ag, trigonal Se and solid I₂.", "r²SCAN+rVV10 puts Cu's and Ag's filled d levels too high, so such a compound's gap is typically 0.6 to 1.1 eV too narrow, and can close."], "caution": "Some of these results are doubtful; see the notes after them.", "structure": {"cell": {"a": 4.671, "b": 4.914, "c": 10.62, "beta": 90.32}, "sites": [["Ag", "2a", -0.0175, -0.0051, 0.1718], ["Ag", "2a", 0.1209, 0.8129, 0.4551], ["Ag", "2a", 0.2467, 0, 0.7192], ["Se", "2a", 0.3626, 0.5043, 0.6294], ["I", "2a", 0.2667, 0.4937, 0.0997]], "relaxed_in": "r²SCAN+rVV10", "before_relaxation": {"source": "a calculated one from the Alexandria database", "space_group": "P2_1", "cell": {"a": 4.598, "b": 4.796, "c": 12.68, "beta": 90.1}, "sites": [["Ag", "2a", 0.0923, 0, 0.2306], ["Ag", "2a", 0.1377, 0.7888, 0.457], ["Ag", "2a", 0.2461, 0.0048, 0.7148], ["Se", "2a", 0.3443, 0.5099, 0.6211], ["I", "2a", 0.272, 0.4983, 0.1251]]}}, "values": {"formation_energy_eV_per_atom": -0.164, "energy_above_hull_meV_per_atom": 18, "cohesive_energy_eV_per_atom": 2.9, "band_gap_eV": 0.64, "gap_is_direct": true, "least_direct_gap_eV": 0.64, "density_g_per_cm3": 7.21, "volume_Å3_per_atom": 24.38, "magnetic_order": "none", "formation_energy_with_spin_orbit_eV_per_atom": -0.157, "band_gap_with_spin_orbit_eV": 0.57, "least_direct_gap_with_spin_orbit_eV": 0.6, "dimensions_of_bonding": 3, "is_polar": true, "nearest_neighbours_Å": {"Ag–Se": 2.6, "Ag–I": 2.89}, "neighbours": {"Ag1": "1 Se at 2.66 Å, 3 I (1 at 2.89, 1 at 2.90 and 1 at 3.10 Å) and 3 Ag (1 at 2.90, 1 at 2.94 and 1 at 3.20 Å) [AgSeI₃, with angles of 86 to 121°]", "Ag2": "3 Se (1 at 2.60, 1 at 2.64 and 1 at 2.75 Å) and 5 Ag at 2.87 to 3.20 Å", "Ag3": "2 Se at 2.67 and 2.71 Å, 4 Ag at 2.90 to 3.01 Å and 2 I at 2.97 and 3.08 Å", "Se": "6 Ag at 2.60 to 2.75 Å", "I": "5 Ag at 2.89 to 3.10 Å"}, "lowest_mixture_of_other_formulas": [{"formula": "Ag2Se", "space_group": "P2_12_12_1", "share_of_atoms": 0.6, "formation_energy_eV_per_atom": -0.125, "structure_is_from": "the Materials Project"}, {"formula": "AgI", "space_group": "P6_3mc", "share_of_atoms": 0.4, "formation_energy_eV_per_atom": -0.269, "structure_is_from": "the Materials Project"}], "energy_above_that_mixture_meV_per_atom": 18}, "notes_on_the_results": {"notes": ["DFT reaches this structure both by itself and after a learned potential has taken the relaxation's first steps. No distortion of lower symmetry was looked for, except any that an order of spins or orbitals brings, so the crystal may be unstable against one.", "With a gap as narrow as this crystal's, r²SCAN+rVV10 can put the wrong valley lowest, as it does in Ge.", "The crystal's relaxation moved far from the starting structure.", "Through its 1 Se and 3 I, Ag1 shares edges with 4 Ag, and corners with 9 Ag (Ag–Se/I–Ag 75 to 152°). Through its 3 Se, Ag2 shares corners with 15 Ag (Ag–Se–Ag 66 to 142°). Through its 2 Se and 2 I, Ag3 shares edges with 2 Ag, and corners with 14 Ag (Ag–Se/I–Ag 67 to 152°).", "The crystal's strongest bonds, judged by their lengths, formed layers before its relaxation, and now form a three-dimensional network. A bond that joins them, Ag–I, has shortened from 4.81 to 3.10 Å.", "No moments survive from a start with parallel spins.", "The band gap is direct, at Γ."], "on_the_method": {"known_error": "On compounds with a large volume per atom in our tests, it missed measured formation enthalpies by 0.06 eV per atom and volumes by 1.7% on average. Its competing phases and elements may have used any of our builds. Put on one zero, their energies agreed within 0.13 meV per atom in nine of ten, but about one magnetic run in fifty ended in another state."}}, "run_times": {"relaxation_and_ground_state": ["The learned potential PET-MAD, first guess at the structure, which DFT may not use (10 atoms): 13 s on 4 vCPUs (Intel Xeon).", "r²SCAN+rVV10 single point, 3 runs (10 atoms): from 23 s (48 k-points) to 34 s (40 k-points, spin-polarised) on 4 vCPUs (Intel Xeon), summing to 87 s.", "r²SCAN+rVV10 single point, 3 runs (10 atoms): from 12 s (192 k-points) to 15 s (168 k-points) on 16 vCPUs (Intel Xeon), summing to 40 s.", "r²SCAN+rVV10 relaxation, 4 runs (10 atoms): from 11 s (40 k-points, 2 steps) to 43 s (72 k-points, 10 steps) on 16 vCPUs (Intel Xeon), summing to 1.9 min.", "r²SCAN+rVV10 single point with band energies, 2 runs (10 atoms, 100 k-points): 10 s (bands at 25 k-points) and 13 s (bands at 176 k-points) on 16 vCPUs.", "r²SCAN+rVV10 single point with band energies (10 atoms, 100 k-points, bands at 21 k-points): 46 s on 4 vCPUs (Intel Xeon).", "r²SCAN+rVV10+SOC single point with band energies (10 atoms, 48 k-points, bands at 15 k-points): 29 s on 16 vCPUs (Intel Xeon).", "Together these used 65 vCPU-minutes."]}}